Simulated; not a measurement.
{"step": "Si–H → bare Si + H in a nearby bond, in a cell of charge +1", "site": "a dangling bond on Si, backed by three Si", "place": "0.5 Å into the Si from interface 2, the lower (001) face of Si under HfSiO₄", "stack": "HfSiO₄ on Si(001)", "series": ["H that leaves one passivated site, to end in a nearby bond (at H126, a dangling bond on Si, backed by three Si) in a stack of HfSiO₄ on Si(001), by the charge", "the step X–H → bare X + H in a nearby bond, in a cell of charge +1 (X is the site's own atom), at the dangling bonds in a stack of HfSiO₄ on Si(001)"], "model": "The clean cell has 234 atoms and is 10.9 × 10.9 Å in the plane. It repeats 17 Å of Si and 16 Å of amorphous HfSiO₄, with no vacuum. The cell is a periodic stack of 17 Å of Si(001), at its own r²SCAN lattice in the plane, and 16 Å of amorphous HfSiO₄, of about 5.5 g/cm³. The channel's two faces have 24 Si–O and 4 Si–H bonds, and 2 Si–Si between their own atoms. The film has just enough oxygen to close every shell. The learned potentials NEP89 and PET-MAD melted the film and cooled it over about 160 ps, with restraints that kept the faces' chosen bonds, the layers and a small dipole, and kept it from crystallising. It was chosen from several such quenches for a clean gap and a weak field in the channel, in r²SCAN. r²SCAN made and undid 24 defects in it, to let it settle, and relaxed its atoms and its period. A real interface has many local structures, and this is only one model.", "method": "Plane-wave PAW DFT in our DFT code, with waves that fade out about a cutoff of 510 eV and end at 561, the one k-point (¼, ¼, ¼) and 0.01 eV of Gaussian smearing. A model of springs sketched routes for this step, with its possible partners and the sides from which they meet. A learned potential followed those, and proposed 3 routes. The meta-GGA r²SCAN took a single point at each one's top, and relaxed the ends of each, with all atoms free in a fixed lattice. It ran a climbing-image nudged elastic band of five inner images on 2 of them, and the one with about the lowest top is given, with a preference for the named bonds and for low ends. The screened hybrid HSE06 then relaxed that route's ends and band again. The values in the double range-separated hybrid HISS are single points on HSE06's structures. A charge's periodic images are removed by this study's own solution of Komsa and Pasquarello's model for layered dielectrics. A band edge is the bulk's in the same functional, lined up by the potential in its layer. Every functional's start, top and end were solved with a search for lower electronic states. This is one step at one site of one model, and another mechanism can be lower. The energies have no vibrations, tunnelling or temperature.", "known_errors": "Against 10 measured activation energies of H₂'s reaction with dangling bonds and of the H's loss, with zero-point terms, HSE06 was 0.35 eV off on average (16% of their size). That missed our marks, but beat predicting no change between like cases. The others' mean misses were: HISS 0.36 eV (17%), r²SCAN 0.39 eV (18%). At the Si and Ge of a channel, its barriers counted from H₂ in the gas were on average 0.33 eV too low (21%), and its energies to free an H atom 0.48 eV too high (18%). Some of the measured barriers count from H₂ dissolved in the oxide, which could move that first error by 0.1 eV (6%) either way. Those are all in Si, SiGe, SiC or SiO₂, and no other material's, passivant's or step's energy was checked. In 162 cases drawn at random, a wider search from another seed found a top over 0.1 eV lower in r²SCAN for 11, by up to 1.05 eV (65% of its barrier). In 124 cases, VASP's r²SCAN barrier on the same structures differed by 0.01 eV on average (0.9%).", "notes": ["In HSE06, HISS and r²SCAN the start has a hole in the stack's own bands, or on atoms further from the site. Its energy then may depend on this thin cell, so no barrier or reaction energy uses it."], "conventions": "The reaction energy is the end's less the start's. Each is this route's own local minimum, with the reactants or the products side by side, and their lowest form can lie well under it. Atoms keep their numbers in the clean stack, but for added ones and the site's own H, which follow those, and z runs across the layers. Each near atom is given in one periodic image, so a bond may cross the cell's edge. An IAO charge is an atom's charge in our DFT code's intrinsic atomic orbitals. This thin cell's gap is wider than the bulk's, so it can hold a carrier on atoms that it would leave in a thick layer.", "bonds_in_HSE06": {"broken": ["Si1–Si16", "Si8–H235"], "formed": ["Si1–H235", "Si16–H235"]}, "reverse_barrier_eV": {"HSE06": 0.53, "HISS": 0.66, "r²SCAN": 0.5}, "eV over the neutral passivated site alone and a hole at the valence edge of Si": {"top": {"HSE06": 2.26, "HISS": 2.26, "r²SCAN": 2.38}, "end": {"HSE06": 1.73, "HISS": 1.6, "r²SCAN": 1.88}}, "paths": {"HSE06": {"distance_along_it_angstrom": [0.0, 0.65, 1.22, 1.98, 2.59, 3.3, 3.98], "uncorrected_energy_eV": [0.0, 0.16, 0.71, 1.53, 1.91, 1.5, 1.38], "lengths_angstrom": {"Si1–Si16": [2.35, 2.36, 2.37, 2.38, 2.53, 2.86, 3.05], "Si1–H235": [4.14, 3.64, 3.16, 2.68, 2.1, 1.67, 1.63], "Si8–H235": [1.49, 1.48, 1.48, 1.6, 2.06, 2.69, 3.06], "Si16–H235": [3.22, 2.95, 2.49, 1.8, 1.56, 1.56, 1.58]}}, "r²SCAN": {"distance_along_it_angstrom": [0.0, 0.59, 1.3, 1.97, 2.59, 3.24, 4.0], "uncorrected_energy_eV": [0.0, 0.12, 0.8, 1.67, 2.01, 1.67, 1.5], "lengths_angstrom": {"Si1–Si16": [2.36, 2.35, 2.37, 2.38, 2.53, 2.84, 3.07], "Si1–H235": [4.15, 3.7, 3.1, 2.67, 2.1, 1.68, 1.63], "Si8–H235": [1.49, 1.48, 1.48, 1.59, 2.08, 2.66, 3.08], "Si16–H235": [3.23, 3.01, 2.45, 1.81, 1.56, 1.56, 1.58]}}}, "hydrogen's_vibrations_in_r²SCAN": {"moving_atoms_with_all_others_held": ["H235"], "harmonic_modes_per_cm": {"start": [569, 616, 2154], "top": ["656i", 598, 1771], "end": [555, 863, 1967]}, "zero_point_energy_to_add_eV": {"barrier": {"H": -0.06, "D": -0.043}, "reverse_barrier": {"H": -0.063, "D": -0.045}, "reaction_energy": {"H": 0.003, "D": 0.002}}}, "rates": {"about": "Estimates as (kT/h) exp(−barrier/kT), with any zero-point term above, and with no entropy or tunnelling. They are for atoms that already lie as at that end, so the supply of a reactant isn't in them. A barrier under 0.15 eV has none, nor has a path with no top between its ends, or an end that is held or that lies over a dip. The isotope ratio is from the harmonic partition functions of the modes above. An error of 0.1 eV is a factor of 18 at 125 °C, and of 6 at 400 °C.", "reverse at 125 °C": {"log10_per_second": {"HSE06": 7.0, "HISS": 5.4, "r²SCAN": 7.4}, "spread_in_decades": 2.0, "rate_over_that_with_D_for_every_moving_H": 1.9}, "reverse at 400 °C": {"log10_per_second": {"HSE06": 9.7, "HISS": 8.7, "r²SCAN": 9.9}, "spread_in_decades": 1.2, "rate_over_that_with_D_for_every_moving_H": 1.6}}, "electrons_in_HSE06": {"gap of Si, eV": 1.13, "start": {"iao_charges": {"H235": -0.06, "Si8": 0.07, "Si1": 1.09, "Si16": -0.1}, "hirshfeld_spins": {"Si89": 0.03, "Si99": 0.03, "Si73": 0.02, "Si81": 0.02}}, "top": {"iao_charges": {"H235": 0.05, "Si8": 0.01, "Si1": 1.14, "Si16": 0.0}, "hirshfeld_spins": {"Si8": 0.55}, "localised orbitals over the valence edge of Si": [{"eV": 0.64, "spin": "down", "filling": 0.0, "largest_shares": {"Si8": 0.34, "Si16": 0.07, "H235": 0.07}}]}, "end": {"iao_charges": {"H235": -0.15, "Si8": -0.02, "Si1": 1.29, "Si16": 0.19}, "hirshfeld_spins": {"Si8": 0.57}, "localised orbitals over the valence edge of Si": [{"eV": -0.9, "spin": "up", "filling": 1.0, "largest_shares": {"Si8": 0.19, "Si16": 0.03, "Si23": 0.03, "Si15": 0.03}}, {"eV": 0.57, "spin": "down", "filling": 0.0, "largest_shares": {"Si8": 0.39, "Si16": 0.08}}]}}, "ends_in_HSE06": {"start": [{"atom": "H235", "bonds_angstrom": {"Si8": 1.487}}, {"atom": "Si8", "bonds_angstrom": {"H235": 1.487, "Si15": 2.34, "Si16": 2.345, "Si5": 2.411}, "bond_angles_degrees": [103.2, 109.0, 110.1, 110.2, 111.7, 112.3]}, {"atom": "Si1", "bonds_angstrom": {"O119": 1.605, "O118": 1.636, "Si9": 2.338, "Si16": 2.353}, "bond_angles_degrees": [105.9, 106.0, 107.4, 110.1, 111.3, 115.9]}, {"atom": "Si16", "bonds_angstrom": {"Si8": 2.345, "Si22": 2.348, "Si1": 2.353, "Si19": 2.368}, "bond_angles_degrees": [96.6, 100.2, 109.6, 112.1, 114.5, 120.2]}], "end": [{"atom": "H235", "bonds_angstrom": {"Si16": 1.58, "Si1": 1.633}, "bond_angles_degrees": [143.1]}, {"atom": "Si8", "bonds_angstrom": {"Si16": 2.313, "Si15": 2.317, "Si5": 2.402}, "bond_angles_degrees": [103.9, 106.9, 111.7]}, {"atom": "Si1", "bonds_angstrom": {"O119": 1.572, "O118": 1.597, "H235": 1.633, "Si9": 2.288}, "bond_angles_degrees": [95.2, 103.7, 109.4, 111.1, 114.2, 119.7]}, {"atom": "Si16", "bonds_angstrom": {"H235": 1.58, "Si8": 2.313, "Si22": 2.336, "Si19": 2.348}, "bond_angles_degrees": [98.7, 99.5, 101.9, 110.4, 116.0, 129.0]}]}, "near_atoms_in_HSE06_angstrom": {"start": {"H235": [-1.28, -1.37, -1.23], "Si16": [0.05, -0.05, 1.39], "Si8": [-1.71, -0.97, 0.13], "Si1": [1.21, 1.61, 0.2], "O119": [2.01, 1.11, -1.1], "O118": [0.11, 2.69, -0.34], "Si22": [-1.29, 1.29, 2.78], "Si19": [1.42, -1.45, 2.72], "Si5": [-3.51, 0.62, -0.05], "O234": [0.0, 0.6, -3.7], "O122": [3.46, -1.25, -1.11], "Si13": [-2.66, 2.5, 1.26], "Si6": [-1.03, 3.76, 0.13], "Hf230": [3.23, 0.43, -2.43], "Si15": [-2.69, -2.75, 1.29], "Si9": [2.79, 2.68, 1.55], "O123": [-4.0, 0.59, -1.59], "Si211": [0.62, -0.77, -4.26], "O159": [-0.47, -1.98, -4.17], "O188": [-2.95, -1.11, -3.58], "Si31": [-2.64, -0.09, 4.11], "Si32": [0.05, -2.81, 4.06], "Si23": [-4.01, -1.48, 2.78], "Si17": [1.44, 4.11, 2.79], "Si140": [-2.06, -2.01, -4.54], "Si2": [4.02, 4.15, 0.26], "H120": [4.72, 3.44, -0.84], "O117": [2.94, 5.2, -0.41]}, "top, those over 0.1 Å from the start": {"H235": [0.0, 0.0, 0.0], "Si16": [0.05, -0.08, 1.56], "Si8": [-1.81, -0.94, 0.26]}, "end, those over 0.1 Å from the start": {"H235": [0.86, 0.42, 0.59], "Si16": [-0.13, -0.27, 1.6], "Si8": [-1.82, -1.0, 0.19], "Si1": [1.41, 1.88, 0.08], "O119": [2.13, 1.32, -1.2], "Si19": [1.43, -1.54, 2.81], "Si9": [2.83, 2.74, 1.65]}}, "other_routes_in_r²SCAN": ["Its top lies 0.06 eV over the given one's."], "run_times": ["r²SCAN relaxation in our DFT code (234 atoms): 97 s on 16 vCPUs (AMD EPYC).", "r²SCAN single point with a search for lower states in our DFT code, 4 runs (234 atoms): 191 to 905 s each on 16 vCPUs (AMD EPYC, Intel Xeon, Intel Xeon 6975P-C).", "sketches of the reaction's routes from a model of springs: 4 s on 2 vCPUs (AMD EPYC).", "searches for saddles and their ends with a learned potential, and not DFT (234 atoms): 18 s on one shared H100.", "r²SCAN single point in our DFT code, 3 runs (234 atoms): 93 to 310 s each on 16 vCPUs (AMD EPYC, Intel Xeon).", "r²SCAN relaxation of a reaction's end in our DFT code, 6 runs (234 atoms): 160 to 678 s each on 16 vCPUs (AMD EPYC, AMD EPYC 9755, Intel Xeon).", "r²SCAN elastic band in our DFT code, 2 runs (234 atoms): 1,399 to 2,633 s each on 32 vCPUs (AMD EPYC, Intel Xeon).", "HSE06 relaxation in our DFT code (234 atoms): 419 s on 16 vCPUs (AMD EPYC).", "HSE06 single point with a search for lower states in our DFT code (234 atoms): 46 s on one H200.", "HSE06 relaxation of a reaction's end in our DFT code, 2 runs (234 atoms): 708 to 783 s each on 16 vCPUs (AMD EPYC).", "HSE06 elastic band in our DFT code (234 atoms): 6,576 s on 32 vCPUs (AMD EPYC).", "HSE06 single point with a search for lower states in our DFT code, 3 runs (234 atoms): 766 to 1,616 s each on 32 vCPUs (AMD EPYC, Intel Xeon).", "HISS single point with a search for lower states in our DFT code, 3 runs (234 atoms): 706 to 2,367 s each on 32 vCPUs (AMD EPYC, Intel Xeon).", "HISS single point with a search for lower states in our DFT code (234 atoms): 94 s on one H100.", "r²SCAN displacements of hydrogen in our DFT code, 3 runs (234 atoms): 399 to 647 s each on 16 vCPUs (AMD EPYC, AMD EPYC 9755, Intel Xeon 6975P-C)."]}